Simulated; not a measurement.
{"material": "Mo₀.₇₅W₀.₂₅S₂ on WTe₂", "family": "stacked monolayers of transition-metal dichalcogenides", "design": {"first": "WTe2", "second": "Mo0.75W0.25S2"}, "what": "The band offsets of one monolayer on another. The barrier for an electron is the second sheet's conduction edge less the first's, and for a hole the first's valence edge less the second's. Where a sheet's two faces are of different elements, the one named last faces the other sheet. A polar sheet's free structure may be given either way up. No sheet's stability was tested. Structures are Cartesian, in Å.", "method": "Each free sheet is relaxed in r²SCAN+rVV10 within its structure type, after a rough relaxation in PBEsol. Its band edges against the vacuum are HSE06's, with r²SCAN's shift by spin–orbit coupling. A slightly strained common cell, relaxed in r²SCAN+rVV10, adds the dipole that joining makes. It stands for a twisted or incommensurate stack, on which the spacing and binding depend. The sheets' mixing of states and screening of each other are left out, as are excitons, and an alloy is one ordered cell. All is in VASP, without spin polarisation.", "check_against_measurements": {"summary": "Five measured barriers for electrons, all between dichalcogenides of Mo, W or Pt, were missed by 0.07 eV on average, and the difference between two that share a sheet by 0.13 eV, against 0.29 for predicting no change. Three are differences of excitons' energies that neglect their binding, so are probably too small (Baranowski 2017, Catanzaro 2023, Zhao 2024), one is converted from a valence offset (Li 2021, with Goryca 2019's gaps), and the only one from tunnelling spectra was missed by 0.26 eV (Zhang 2025). No polar sheet, no sheet of Zr, Hf or Pd, and no gap or binding energy was checked.", "properties": {"barrier for electrons": {"bar": "missed, with only five measured junctions and four independent changes, where it asks for six of each (their error in a change was 0.13 eV, against 0.29 for predicting none)", "least_change_taken_as_resolved": "0.3 eV"}}, "failed": {"barrier for holes": "an error in a change of 1.12 eV, against a bar of 0.35 and 1.07 for predicting no change, mostly through three doubtful measurements among nine"}}, "warnings": ["This is the prismatic form of WTe₂. The monolayer that is grown has the distorted 1T′ structure instead, with a far smaller gap (Tang et al., arXiv:1703.03151)."], "first": {"name": "WTe2", "formula": "WTe2", "structure_type": "trigonal prisms, like MoS₂", "edges_against_the_facing_vacuum_eV": {"r2SCAN": {"valence": -4.834, "conduction": -3.668}, "HSE06": {"valence": -4.999, "conduction": -3.532}, "HSE06_with_spin_orbit_shift": {"valence": -4.718, "conduction": -3.578}}, "edges_in_this_cell's_zone": ["K", "K"], "gap_eV": 1.139, "least_direct_gap_eV": 1.139, "vacuum_rise_from_far_to_facing_side_eV": -0.0, "before_relaxing": {"symbols": ["Te", "W", "Te"], "cell": [[3.6025, 0.0, 0.0], [-1.80125, 3.119857, 0.0], [0.0, 0.0, 17.598054]], "positions": [[-0.0, 2.079904, 7.0], [0.0, 0.0, 8.799027], [-0.0, 2.079904, 10.598054]]}, "relaxed": {"symbols": ["Te", "W", "Te"], "cell": [[3.541878, 0.0, 0.0], [-1.770939, 3.067357, 0.0], [0.0, 0.0, 17.598324]], "positions": [[-0.0, 2.044904, 7.0], [-0.0, 0.0, 8.799162], [-0.0, 2.044904, 10.598324]]}}, "second": {"name": "Mo0.75W0.25S2", "formula": "Mo3WS8", "structure_type": "trigonal prisms, with the metals ordered in a 2×2 cell", "edges_against_the_facing_vacuum_eV": {"r2SCAN": {"valence": -6.063, "conduction": -4.268}, "HSE06": {"valence": -6.303, "conduction": -4.122}, "HSE06_with_spin_orbit_shift": {"valence": -6.196, "conduction": -4.132}}, "edges_in_this_cell's_zone": ["K", "K"], "gap_eV": 2.064, "least_direct_gap_eV": 2.064, "vacuum_rise_from_far_to_facing_side_eV": 0.0, "before_relaxing": {"symbols": ["S", "Mo", "S", "S", "Mo", "S", "S", "Mo", "S", "S", "W", "S"], "cell": [[6.3142, 0.0, 0.0], [-3.1571, 5.468258, 0.0], [0.0, 0.0, 17.153204]], "positions": [[-0.0, 1.822753, 7.0], [0.0, 0.0, 8.576602], [-0.0, 1.822753, 10.153204], [-1.57855, 4.556881, 7.0], [-1.57855, 2.734129, 8.576602], [-1.57855, 4.556881, 10.153204], [3.1571, 1.822753, 7.0], [3.1571, 0.0, 8.576602], [3.1571, 1.822753, 10.153204], [1.57855, 4.556881, 7.0], [1.57855, 2.734129, 8.576602], [1.57855, 4.556881, 10.153204]]}, "relaxed": {"symbols": ["S", "Mo", "S", "S", "Mo", "S", "S", "Mo", "S", "S", "W", "S"], "cell": [[6.349669, 0.0, 0.0], [-3.174834, 5.498974, 0.0], [0.0, 0.0, 17.115936]], "positions": [[0.002438, 1.834399, 7.001207], [-3.170105, 5.496244, 8.557968], [0.002438, 1.834399, 10.114729], [-1.587417, 4.582479, 7.0], [-1.587417, 2.754948, 8.557968], [-1.587417, 4.582479, 10.115936], [3.172396, 1.834399, 7.001207], [-0.00473, 5.496244, 8.557968], [3.172396, 1.834399, 10.114729], [1.587417, 4.579663, 7.001207], [1.587417, 2.749487, 8.557968], [1.587417, 4.579663, 10.114729]]}}, "alignment": "type II, with electrons in Mo₀.₇₅W₀.₂₅S₂ and holes in WTe₂, 0.70 eV apart", "barriers_from_first_into_second_eV": {"electron": -0.437, "hole": 1.362}, "stack": {"principal_strains": [[-0.0028, -0.0028], [0.0028, 0.0028]], "spacing_A": 3.641, "rigid_binding_meV_per_A2": 17.75, "rise_of_second_sheet_by_the_dipole_eV": 0.117, "before_relaxing": {"symbols": ["Te", "W", "Te", "Te", "W", "Te", "Te", "W", "Te", "Te", "W", "Te", "Te", "W", "Te", "Te", "W", "Te", "Te", "W", "Te", "Te", "W", "Te", "Te", "W", "Te", "Te", "W", "Te", "Te", "W", "Te", "Te", "W", "Te", "Te", "W", "Te", "S", "Mo", "S", "S", "Mo", "S", "S", "Mo", "S", "S", "W", "S", "S", "Mo", "S", "S", "Mo", "S", "S", "Mo", "S", "S", "W", "S", "S", "Mo", "S", "S", "Mo", "S", "S", "Mo", "S", "S", "W", "S", "S", "Mo", "S", "S", "Mo", "S", "S", "Mo", "S", "S", "W", "S"], "cell": [[12.73493, 0.0, 0.0], [6.367464, 11.028774, 0.0], [0.0, 0.0, 24.20626]], "positions": [[11.265514, 8.766461, 7.0], [9.796099, 10.180406, 8.799162], [11.265514, 8.766461, 10.598324], [14.694149, 7.918094, 7.0], [13.224734, 9.332039, 8.799162], [14.694149, 7.918094, 10.598324], [5.387854, 7.069727, 7.0], [16.653369, 8.483672, 8.799162], [5.387854, 7.069727, 10.598324], [8.816489, 6.22136, 7.0], [7.347074, 7.635305, 8.799162], [8.816489, 6.22136, 10.598324], [12.245124, 5.372993, 7.0], [10.775709, 6.786938, 8.799162], [12.245124, 5.372993, 10.598324], [2.938829, 4.524625, 7.0], [14.204344, 5.93857, 8.799162], [2.938829, 4.524625, 10.598324], [6.367464, 3.676258, 7.0], [4.89805, 5.090203, 8.799162], [6.367464, 3.676258, 10.598324], [9.796099, 2.827891, 7.0], [8.326685, 4.241836, 8.799162], [9.796099, 2.827891, 10.598324], [13.224734, 1.979524, 7.0], [11.75532, 3.393469, 8.799162], [13.224734, 1.979524, 10.598324], [3.918439, 1.131157, 7.0], [2.449025, 2.545102, 8.799162], [3.918439, 1.131157, 10.598324], [7.347074, 0.28279, 7.0], [5.87766, 1.696734, 8.799162], [7.347074, 0.28279, 10.598324], [17.143174, 10.463196, 7.0], [9.306295, 0.848367, 8.799162], [17.143174, 10.463196, 10.598324], [7.836879, 9.614829, 7.0], [0.0, 0.0, 8.799162], [7.836879, 9.614829, 10.598324], [5.085598, 4.762499, 17.205053], [9.856455, 5.681649, 15.648292], [5.085598, 4.762499, 14.091531], [8.269331, 4.765322, 17.20626], [6.682207, 5.681649, 15.648292], [8.269331, 4.765322, 14.090324], [3.496178, 2.009541, 17.205053], [8.269332, 2.93267, 15.648292], [3.496178, 2.009541, 14.091531], [6.67502, 2.009541, 17.205053], [5.085599, 2.927194, 15.648292], [6.67502, 2.009541, 14.091531], [11.453063, 4.762499, 17.205053], [16.22392, 5.681649, 15.648292], [11.453063, 4.762499, 14.091531], [14.636796, 4.765322, 17.20626], [13.049672, 5.681649, 15.648292], [14.636796, 4.765322, 14.090324], [9.863643, 2.009541, 17.205053], [14.636797, 2.93267, 15.648292], [9.863643, 2.009541, 14.091531], [13.042485, 2.009541, 17.205053], [11.453064, 2.927194, 15.648292], [13.042485, 2.009541, 14.091531], [8.269331, 10.276886, 17.205053], [13.040187, 11.196035, 15.648292], [8.269331, 10.276886, 14.091531], [11.453063, 10.279709, 17.20626], [9.865939, 11.196035, 15.648292], [11.453063, 10.279709, 14.090324], [6.67991, 7.523928, 17.205053], [11.453064, 8.447057, 15.648292], [6.67991, 7.523928, 14.091531], [9.858752, 7.523928, 17.205053], [8.269331, 8.441581, 15.648292], [9.858752, 7.523928, 14.091531], [14.636795, 10.276886, 17.205053], [19.407652, 11.196035, 15.648292], [14.636795, 10.276886, 14.091531], [17.820528, 10.279709, 17.20626], [16.233404, 11.196035, 15.648292], [17.820528, 10.279709, 14.090324], [13.047375, 7.523928, 17.205053], [17.820529, 8.447057, 15.648292], [13.047375, 7.523928, 14.091531], [16.226217, 7.523928, 17.205053], [14.636796, 8.441581, 15.648292], [16.226217, 7.523928, 14.091531]]}, "relaxed": {"symbols": ["Te", "W", "Te", "Te", "W", "Te", "Te", "W", "Te", "Te", "W", "Te", "Te", "W", "Te", "Te", "W", "Te", "Te", "W", "Te", "Te", "W", "Te", "Te", "W", "Te", "Te", "W", "Te", "Te", "W", "Te", "Te", "W", "Te", "Te", "W", "Te", "S", "Mo", "S", "S", "Mo", "S", "S", "Mo", "S", "S", "W", "S", "S", "Mo", "S", "S", "Mo", "S", "S", "Mo", "S", "S", "W", "S", "S", "Mo", "S", "S", "Mo", "S", "S", "Mo", "S", "S", "W", "S", "S", "Mo", "S", "S", "Mo", "S", "S", "Mo", "S", "S", "W", "S"], "cell": [[12.73493, 0.0, 0.0], [6.367464, 11.028774, 0.0], [0.0, 0.0, 24.360135]], "positions": [[11.265701, 8.766596, 7.001179], [9.795741, 10.178686, 8.803961], [11.26554, 8.7649, 10.610919], [14.69396, 7.918272, 7.001077], [13.22471, 9.332613, 8.805399], [14.694386, 7.919144, 10.610799], [5.387472, 7.070144, 7.000164], [16.652473, 8.483801, 8.803781], [5.385885, 7.068556, 10.609872], [8.816599, 6.221851, 7.000869], [7.345143, 7.634375, 8.803226], [8.815458, 6.221825, 10.610292], [12.245282, 5.373463, 7.000747], [10.775038, 6.787473, 8.804584], [12.249043, 5.375581, 10.607238], [2.938776, 4.524621, 7.000718], [14.206056, 5.938977, 8.804251], [2.943889, 4.523767, 10.607751], [6.367554, 3.676339, 7.001147], [4.898808, 5.091061, 8.803366], [6.36818, 3.677367, 10.610335], [9.79642, 2.828316, 7.000025], [8.326698, 4.243278, 8.803407], [9.795411, 2.833511, 10.605822], [13.224725, 1.979409, 7.0], [11.756092, 3.394824, 8.802693], [13.2265, 1.97966, 10.600694], [3.918526, 1.130758, 7.000187], [2.451197, 2.543924, 8.802704], [3.920436, 1.127214, 10.607279], [7.347222, 0.282791, 7.001022], [5.877688, 1.696579, 8.803967], [7.344982, 0.285018, 10.609772], [17.14318, 10.463442, 7.00034], [9.305536, 0.850359, 8.803434], [17.138262, 10.464605, 10.604713], [7.836691, 9.615115, 7.000359], [-0.00073, -0.000918, 8.803416], [7.834181, 9.610022, 10.605558], [5.085655, 4.761626, 17.355987], [9.854738, 5.681153, 15.802705], [5.084045, 4.763356, 14.244928], [8.267697, 4.764601, 17.357475], [6.682632, 5.681331, 15.80075], [8.269232, 4.762738, 14.242192], [3.496981, 2.010722, 17.357313], [8.268811, 2.931981, 15.802324], [3.49383, 2.014183, 14.25112], [6.674886, 2.009881, 17.356449], [5.0861, 2.928265, 15.80131], [6.6754, 2.007716, 14.245334], [11.452393, 4.761707, 17.357917], [3.487941, 5.68162, 15.802213], [11.448936, 4.759379, 14.25142], [14.635414, 4.765355, 17.358784], [13.047945, 5.681785, 15.80365], [14.631344, 4.766829, 14.247574], [9.863388, 2.009673, 17.357921], [1.901027, 2.934564, 15.806153], [9.863811, 2.003985, 14.252932], [13.042349, 2.009966, 17.360135], [11.451945, 2.926423, 15.806302], [13.041341, 2.009437, 14.259859], [8.26999, 10.275744, 17.358495], [6.672923, 0.166672, 15.80243], [8.272694, 10.280957, 14.254232], [11.452184, 10.279222, 17.357795], [3.499875, 0.168903, 15.804377], [11.454057, 10.282333, 14.242799], [6.680752, 7.52408, 17.356141], [11.453062, 8.448121, 15.801726], [6.683739, 7.52555, 14.246549], [9.858803, 7.524233, 17.356578], [8.270957, 8.442228, 15.802478], [9.860379, 7.524784, 14.245446], [14.636662, 10.275314, 17.356898], [0.305851, 0.166898, 15.808062], [14.638911, 10.273472, 14.247349], [17.819438, 10.278353, 17.359929], [9.866864, 0.164993, 15.80518], [17.825212, 10.27824, 14.25189], [13.047542, 7.524627, 17.355856], [5.086885, 8.446418, 15.803333], [13.045984, 7.523813, 14.245093], [16.226272, 7.523954, 17.356615], [14.637267, 8.440613, 15.801632], [16.227698, 7.523393, 14.245786]]}}, "run_times": ["r²SCAN+rVV10 relaxation of a free sheet in VASP, on 9×9 k-points (3 atoms): 290 s on 16 vCPUs (Intel Xeon).", "r²SCAN and HSE06 bands of a free sheet in VASP, on 18×18 k-points (3 atoms): 364 s on 16 vCPUs (AMD EPYC).", "r²SCAN bands of a free sheet with spin–orbit coupling in VASP, on 36×36 k-points (3 atoms): 452 s on 16 vCPUs (AMD EPYC).", "r²SCAN+rVV10 relaxation of a free sheet in VASP, on 5×5 k-points (12 atoms): 1,232 s on 16 vCPUs (AMD EPYC).", "r²SCAN and HSE06 bands of a free sheet in VASP, on 6×6 k-points (12 atoms): 206 s on 60 vCPUs (Intel Xeon).", "r²SCAN bands of a free sheet with spin–orbit coupling in VASP, on 6×6 k-points (12 atoms): 203 s on 60 vCPUs (Intel Xeon).", "r²SCAN+rVV10 search for the stack's spacing in VASP, on 2×2 k-points (87 atoms): 2,773 s on 60 vCPUs (AMD EPYC).", "r²SCAN+rVV10 relaxation of the stack in VASP, on 2×2 k-points (87 atoms): 2,271 s on 60 vCPUs (AMD EPYC).", "r²SCAN+rVV10 energy and dipole of the stack in VASP, on 2×2 k-points (87 atoms): 1,152 s on 60 vCPUs (AMD EPYC).", "r²SCAN+rVV10 energy and dipole of the stack's lower sheet in VASP, on 2×2 k-points (39 atoms): 613 s on 60 vCPUs (AMD EPYC).", "r²SCAN+rVV10 energy and dipole of the stack's upper sheet in VASP, on 2×2 k-points (48 atoms): 812 s on 60 vCPUs (AMD EPYC)."]}